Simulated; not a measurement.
{"formula": "Na3LaY2Te6", "space_group": "C2/m", "property": "electric field gradients and quadrupole couplings", "method": {"name": "r²SCAN+rVV10", "program": "dft", "known_error": "In our tests on 74 crystals, 83 quadrupole couplings of various elements lay typically 10% from the measured ones, and within 25% four times in five, though small ones can be far off."}, "notes": ["The gradients are for atoms at rest. Vzz is the tensor's principal value of largest size. A coupling is the size of eQVzz/h, for the isotope's tabulated quadrupole moment Q (Stone, IAEA, INDC(NDS)-0833, 2021). A site's number counts its element's sites in the structure's order.", "Spin–orbit coupling is left out, which can move the gradients at and beside Te. In our tests it moved some heavy elements' by next to nothing, and Bi's in Bi₂Se₃ by over half.", "The remaining notes are on the crystal's structure and ground state.", "The gap in r²SCAN+rVV10 is typically 20 to 30% too narrow, by our tests.", "With spin–orbit coupling a gap in r²SCAN+rVV10 is usually too narrow, so it needn't be nearer the real one than the gap without."], "values": {"sites": {"Na1": {"Vzz_1e21_V_per_m2": -0.29, "asymmetry": 0.02, "Vzz_axis": "towards a neighbouring Te", "isotope": "23Na", "quadrupole_coupling_size_MHz": 0.727, "highest_NQR_line_MHz": 0.363}, "Na2": {"Vzz_1e21_V_per_m2": 0.145, "asymmetry": 0.36, "Vzz_axis": "towards a neighbouring Te", "isotope": "23Na", "quadrupole_coupling_size_MHz": 0.365, "highest_NQR_line_MHz": 0.186}, "La": {"Vzz_1e21_V_per_m2": 1.36, "asymmetry": 0.21, "isotope": "139La", "quadrupole_coupling_size_MHz": 6.77, "highest_NQR_line_MHz": 1.44}, "Y": {"Vzz_1e21_V_per_m2": -0.2, "asymmetry": 0.36}, "Te1": {"Vzz_1e21_V_per_m2": -3.94, "asymmetry": 0.09}, "Te2": {"Vzz_1e21_V_per_m2": -3.77, "asymmetry": 0.21}}}, "structure": {"cell": {"a": 7.742, "b": 13.415, "c": 7.864, "beta": 109.2}, "sites": [["Na", "2a", 0, 0, 0], ["Na", "4g", 0, 0.337, 0], ["La", "2d", 0, 0.5, 0.5], ["Y", "4h", 0, 0.1671, 0.5], ["Te", "4i", 0.2349, 0, 0.7388], ["Te", "8j", 0.2479, 0.1723, 0.2612]], "relaxed_in": "r²SCAN+rVV10", "starting_structure": "a calculated one from the Alexandria database"}, "ground_state": {"method": "r²SCAN+rVV10", "program": "dft", "energy_above_hull_meV_per_atom": 4, "magnetic_order": "none"}, "run_times": {"this_property": ["r²SCAN+rVV10 single point with electric field gradients (12 atoms, 108 k-points): 12 s on 16 vCPUs (Intel Xeon)."]}}